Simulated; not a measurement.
{"formula": "WMo4", "space_group": "C2/m", "property": "optical response and colour of a metal", "method": {"name": "r²SCAN", "program": "dft", "known_error": "In our tests on 21 metals, its reflectance near 633 nm missed the measured one by 4 percentage points in the median, but by 19 to 28 in copper, TiN and AuAl₂, and in an earlier test by 38 in VN."}, "notes": ["The spectrum is that of independent particles, without local fields or spin–orbit coupling. The free electrons' damping isn't calculated, but taken as 0.1 eV. The transitions between bands are smeared by 0.1 eV, and their lifetimes, which would smooth peaks and dips, are left out.", "A reflectance is a flat surface's at normal incidence, and the colour is that of its mirror reflection in daylight. They and ε are means over polarisations. The film is free-standing and has that mean ε, and the sunlight is AM1.5G. The sphere is far smaller than the wavelength, and a value for a range is a mean over photon energy.", "The lowest plasmon is taken as the first energy at which ε₁ rises through zero with an ε₂ under 2, or under 5 if that zero is sharp. The strongest peak of energy loss can lie far higher. Over 8 eV ε₁ often grazes zero, so the plasmon can be many eV wide, and another zero could have counted. Its energy hasn't been tested against measurement."], "structure": {"cell": {"a": 13.011, "b": 4.46, "c": 2.732, "beta": 98.06}, "sites": [["W", "2a", 0, 0, 0], ["Mo", "4i", 0.2, 0, 0.7997], ["Mo", "4i", 0.3999, 0, 0.5979]], "relaxed_in": "r²SCAN", "starting_structure": "a calculated one from the Alexandria database"}, "values": {"unscreened_plasma_energy_of_free_electrons_eV": 8.06, "least_unscreened_plasma_energy_over_polarisations_eV": 7.84, "polarisation_of_plasmon_and_onset": "none, as they are those of the mean ε", "lowest_plasmon_eV": 11.07, "interband_onset_eV": null, "reflectance_percent": {"450 nm": 60, "550 nm": 58, "633 nm": 59, "650 nm": 58}, "permittivity_at_633_nm": {"ε1": 4.3, "ε2": 31}, "interband_ε2": {"0.5 eV": 17, "0.75 eV": 21, "1 eV": 21, "1.25 eV": 19, "1.5 eV": 21, "2 eV": 30, "3 eV": 24, "5 eV": 25}, "colour_CIELAB": {"L*": 81, "a*": 1, "b*": -1, "C*": 1}, "sunlight_absorbed_by_an_opaque_piece_percent": 35, "daylight_through_a_10_nm_film_percent": 14, "width_of_hyperbolic_range_eV": 0.0, "absorption_of_a_small_sphere_in_water_um2_per_um3": {"400 to 700 nm": 9.0, "700 to 1350 nm": 4.8}, "mean_interband_ε2_from_800_to_2500_nm": 20}, "ground_state": {"method": "r²SCAN", "program": "dft", "energy_above_hull_meV_per_atom": 3, "magnetic_order": "none"}, "notes_on_the_results": {"notes": ["The free electrons' plasma energy is 8.06 eV (8.2 perpendicular to the ab plane, 8.1 along b and 7.8 along a). The mean ε₁ first rises through zero at 1.50 eV, but with an ε₂ of 23 that is too damped to count as a plasmon. The lowest zero that is sharp, or has little loss, is the plasmon at 11.07 eV.", "Up to 8 eV, the mean ε₂ of the transitions between bands has local peaks of 30 at 2.0 eV and 28 at 4.7 eV. It is already over 1 at 0.3 eV, the lowest energy that is looked at, so no onset is given. A clear window, in which it stays under 1 just above the plasmon, is looked for only where the plasmon lies under 5 eV.", "Between 0.5 and 5 eV, a small sphere of it in water absorbs with its most prominent peak at 1.44 eV, where its cross-section for each volume is 7.0 μm² per μm³ and ε is −3.2 + 22i for the polarisation that absorbs most. By 5 eV that cross-section has risen further, to 19. The sphere's plasmon needs ε₁ near −3.5 and a small ε₂.", "From 3.36 eV to 3.49 eV, ε₁ is negative for one polarisation and positive for another, and that is the widest of several such stretches. But to count as hyperbolic it has to be larger in size than ε₂ in both, and no such range is 0.05 eV wide. Within that stretch it comes nearest at 3.42 eV, where ε is −0.40 + 21i at 49° from c and 0.39 + 21i along b."]}, "run_times": {"this_property": ["r²SCAN single point with independent-particle optics (5 atoms, 800 k-points, 50 empty bands): 26 min on 4 vCPUs (AMD EPYC)."]}}